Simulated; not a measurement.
{"film": "amorphous InGaZnO₄", "defect": "one added H", "method": "Plane-wave PAW DFT in VASP 6.6.1, with the potentials In_d, Ga_d_GW, Zn, O and H, at 450 eV, in a periodic amorphous cell of about 72 metal atoms, made self-consistent at the one k-point (¼, ¼, ¼). Each run begins with a rough one in PBEsol, which in a charged cell gives a BRMIX warning, as it starts from neutral atoms. Every run is a single point at a structure that r²SCAN relaxed in our DFT code, in a cell that a learned potential had quenched. A defect's structure is a minimum from a search about one site. It needn't be the lowest there, nor its charge the stable one. The cell has one defect for about 100 O, and a uniform background cancels any charge. Its O are matched to the perfect film's by the least movement, which also names any vacant site, and a distance from the defect is from the nearest of that site and its H. r²SCAN and LAK are meta-GGAs, and HSE06 is a screened hybrid. A shift is a core electron's binding energy, as XPS sees it, less its element's mean in the perfect cell. An initial-state shift has no hole, and is that of the depth of r²SCAN's 1s level, for the metals too. A shift with the hole comes from the cost in total energy of taking an electron from one atom's O 1s, In 3d, Ga 2p or Zn 2p shell and out of the cell, while the valence electrons relax, without spin, and the atoms and the other core electrons are held. That cost less the 1s level's depth is set against its mean over eight O, or two atoms of that metal, drawn at random from the perfect cell, and the difference is added to the initial-state shift. A defect's cell is aligned with the perfect one on the levels of the half of the atoms that lie furthest from the defect. The atoms described are any hydroxyl's O, the nearest metal to any H on metal and, where electrons are trapped, the nearby metal or pair of metals whose spheres gain most s electrons in r²SCAN. Beside an H, those must also match the metals that hold the electrons in our DFT code. If that leaves no O or no metal, the most changed one is added, which is that within 4 Å whose 1s level the defect moves most, up or down. In, Ga and Zn count as bonded to O within 2.65, 2.35 and 2.5 Å, and to H within 2.45, 2.2 and 2.25, and H to O within 1.3.", "film's_making": "The film is modelled by 8 cubic, periodic and stoichiometric cells of 168 atoms, with no surface and no hydrogen of their own. A learned potential cooled each from a melt, at 10 K/ps from 1,900 to 700 K, at no pressure. r²SCAN relaxed the cells to zero pressure, though a cube keeps a shear stress of about 1 GPa, and aged them: it put a vacancy (neutral, and +2) or a proton at each O, or a hydride beside each metal atom, relaxed, undid that and relaxed again, and kept any form that was over 0.04 eV lower with no O–O or metal–metal bond. A wider search can still find lower ones. A sputtered or ALD film isn't made so, and its structure may differ.", "known_errors": "An initial-state shift can have the wrong sign beside a defect: in our first 450 or so defects, r²SCAN's hole added 0.4 to 1.0 eV at a hydroxyl, and took 0.3 to 1.0 eV from a metal with trapped electrons, 0.2 ± 0.1 from a hydride's metal and 0.1 ± 0.2 from an O beside a vacancy. Beside a charged defect that was alone, with no free carriers, the shifts would be roughly 0.2 eV higher for each positive charge and lower for each negative one, which can be 100% of them, and that isn't added. The few drawn atoms leave the zero of the shifts with a hole unsure by about 0.04 eV, or 8% of a shift of 0.5 eV. In five defects' cells, a cutoff of 600 eV or four k-points moved r²SCAN's shifts by at most 0.01 eV, or 2% of their mean size. Between gases, such shifts were within about 5% of those of PySCF with all electrons, though each metal had only two or three gases. No larger cell was tried, and no second code has repeated a film.", "lab_check": "Against hydroxyls' measured O 1s shifts in eight crystalline hydroxides and oxyhydroxides, r²SCAN's were 14% (0.16 eV) off on average, mostly too small, which passes our bar of 25%. LAK's and HSE06's were 12% off. In amorphous InGaZnO₄, ZnGa₂O₄ and ZnAl₂O₄, seven separations of O 1s from a metal's line, less the same in that metal's own oxide, were 92% (0.23 eV) off in r²SCAN, which misses that bar, though the sources themselves scatter by 0.1 to 0.3 eV. The shifts of metal–metal bonds in GaSe and InSe had the right sign and were 33% too small, but are too few for a test. No shift at a vacancy or a hydride was checked.", "series": "XPS shifts: added H atoms in amorphous InGaZnO₄", "cell": {"name": "cell 1, site 119", "atoms_with_no_defect": "In24 Ga24 Zn24 O96", "side_Å": 12.93, "film's_density_g/cm³": 5.84}, "charge": "−1", "hydrogen_is": "a hydroxyl", "atoms_within_4_Å_of_the_defect_or_described_below,_by_their_numbers_in_this_cell,_xyz_in_Å": "H 168: 0.00 0.00 0.00; O 117: 0.88 0.43 0.07; O 88: -1.00 -1.64 -0.43; Zn 61: 1.73 -0.46 1.60; In 18: -1.33 1.53 -1.60; In 2: 1.90 -0.21 -1.83; Zn 67: 1.22 2.43 -0.45; O 110: 1.55 -2.45 1.28; O 80: -1.33 1.87 2.22; O 101: 0.49 -0.18 3.19; In 14: -3.01 -1.19 0.06; Ga 29: -0.86 -2.23 -2.24; In 22: -0.46 -3.08 1.05; O 76: 0.70 -1.55 -2.84; O 82: -0.54 3.26 -0.54; O 119: -3.16 0.66 -0.91; O 141: 3.26 -0.83 -0.14; O 128: 2.42 1.80 -1.86; O 81: 1.70 2.33 2.51; O 105: -3.46 -0.10 1.75; Ga 26: -1.74 3.33 1.15", "about_this_form": ["A wider search in r²SCAN has since found a lower form at this site and charge.", "In r²SCAN this form's highest filled level lies over the conduction edge or within 0.3 eV of it, so in a larger cell the band may take its electrons.", "Its H is bonded as at charge +1, and metals nearby trap the two further electrons. Except in Ga-rich films with no In, such forms nearly always lie over their site's form at +1 in HSE06, even with the Fermi level at the conduction edge.", "The film doesn't go back once this defect is undone, so its changes include a lasting rearrangement."], "atoms": [{"line": "O 1s of atom 117", "is": "a hydroxyl's O", "neighbours_(and_how_many_O_each_metal_has)": "Zn at 1.96 Å (5 O), Zn at 2.10 Å (4 O), In at 2.25 Å (5 O); H at 0.978 Å", "from_the_defect_Å": 0.98, "in_the_perfect_film": "Zn at 1.94 Å (5 O), Zn at 2.06 Å (4 O), In at 2.08 Å (5 O), In at 2.17 Å (5 O)", "moved_from_there_Å": 0.19, "initial-state_shift_in_r²SCAN_eV": 0.99, "of_which_the_change_from_the_perfect_film_eV": 0.91, "shift_with_the_hole_eV": {"r²SCAN": 1.36, "LAK": 1.43, "HSE06": 1.29}}, {"line": "In 3d of atom 18", "is": "a metal with a share of the trapped electrons", "neighbours": "O at 2.14, 2.18 and 2.24 Å; nearest metal Zn at 2.94 Å", "from_the_defect_Å": 2.59, "in_the_perfect_film": "O at 2.08, 2.09, 2.10, 2.16 and 2.31 Å; nearest metal Zn at 2.97 Å", "moved_from_there_Å": 1.54, "s_electrons_gained_in_r²SCAN": 0.25, "initial-state_shift_in_r²SCAN_eV": 0.17, "of_which_the_change_from_the_perfect_film_eV": -0.09, "shift_with_the_hole_eV": {"r²SCAN": -0.86, "LAK": -0.88, "HSE06": -1.04}}], "other_atoms_within_4_Å": {"columns": "the atom (and its neighbours), its distance from the defect in Å, its initial-state shift in r²SCAN, and the change in that from the perfect film, in eV", "rows": ["O 88 (In2Ga, was In3Ga) 1.97 0.30 -0.39", "Zn 61 (5 O) 2.40 0.01 0.17", "In 2 (5 O) 2.65 0.12 0.29", "Zn 67 (4 O) 2.76 0.26 0.21", "O 110 (InGaZn2) 3.17 0.17 0.00", "O 80 (Ga3, was InGa2) 3.19 -0.19 -0.62", "O 101 (Ga2Zn2) 3.23 -0.04 0.06", "In 14 (5 O) 3.24 -0.33 -0.20", "Ga 29 (4 O) 3.27 -0.28 -0.15", "In 22 (5 O) 3.28 0.30 -0.21", "O 76 (InGaZn) 3.31 -0.33 0.15", "O 82 (InGaZn2, was InGaZn) 3.35 -0.05 0.14", "O 119 (In2Ga) 3.36 -0.36 -0.37", "O 141 (InGa2Zn) 3.37 0.11 -0.03", "O 128 (In3Zn) 3.55 0.13 0.02", "O 81 (InGa2) 3.83 0.06 0.14", "O 105 (In2Ga, was In2GaZn) 3.88 -0.40 -0.11", "Ga 26 (5 O, was 4 O) 3.93 0.04 -0.11"]}, "initial-state_shifts_in_r²SCAN_of_the_cell's_95_O_other_than_a_hydroxyl's": {"mean_change_from_the_perfect_film_of_the_11_within_4_Å_eV": -0.09, "greatest_eV": {"here": 0.78, "at_the_same_sites_in_the_perfect_film": 0.9}, "number_over_+0.8_eV": {"here": 0, "at_the_same_sites_in_the_perfect_film": 1}}, "rough_addition_to_the_shifts_beside_the_defect_if_it_were_alone,_with_no_background_or_free_carriers,_as_a_point_charge_in_the_film's_calculated_static_permittivity_eV": -0.2, "mean_seconds_for_one_hole_on_16_vCPUs,_with_the_last_two_starting_from_r²SCAN's_orbitals": {"the start in PBEsol": 286, "r²SCAN": 448, "LAK": 550, "HSE06": 2618}, "run_times": ["r²SCAN ground state, with core levels and field gradients, in VASP, 2 runs (168 to 169 atoms): 577 to 652 s each on 16 vCPUs (AMD EPYC).", "single points with a core hole in r²SCAN, then LAK, then HSE06, in VASP, 2 runs (169 atoms): 3,050 to 4,759 s each on 16 vCPUs (AMD EPYC).", "LAK ground state, with core levels and field gradients, in VASP (169 atoms): 859 s on 16 vCPUs (AMD EPYC).", "HSE06 ground state, with core levels and field gradients, in VASP (169 atoms): 2,382 s on 16 vCPUs (Intel Xeon)."]}